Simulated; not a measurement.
{"formula": "Yb4Os6O19", "space_group": "I23", "property": "electric field gradients and quadrupole couplings", "method": {"name": "r²SCAN", "program": "dft", "known_error": "These runs use the DFT code's usual PAW data, as the ground state did."}, "notes": ["The gradients are for atoms at rest. Vzz is the tensor's principal value of largest size. A coupling is the size of eQVzz/h, for the isotope's tabulated quadrupole moment Q (Stone, IAEA, INDC(NDS)-0833, 2021). A site's number counts its element's sites in the structure's order.", "Spin–orbit coupling is left out, which can move the gradients at and beside Yb and Os. In our tests it moved some heavy elements' by next to nothing, and Bi's in Bi₂Se₃ by over half.", "We haven't compared a gradient at Os with measurement, so the known error doesn't cover it.", "The gradients are those of the magnetic state, whose order, uneven filling of the orbitals or slight distortion can give a site a gradient or an asymmetry that the structure's symmetry forbids. Where it makes a site's atoms differ, the largest is given. An NQR line leaves out the hyperfine field of that order, which would split it.", "The gradient at Os depends on how its open d shell is filled, which spin–orbit coupling, left out here, can change. In our tests on four salts of Fe with nearly degenerate d orbitals, the splittings were mostly 1.6 to 3 times too large.", "The remaining notes are on the crystal's structure and ground state.", "r²SCAN binds trivalent Yb too weakly, by about 0.6 eV for each Yb atom beyond its usual error, and divalent YbCl₂ by 0.4, in our tests against measurement. It also puts Yb's filled 4f levels too high, which narrows the gap of a compound of divalent Yb or closes it.", "The magnetic orders were compared without spin–orbit coupling, which is strong on Os, and can change which is lowest.", "r²SCAN can give a metal moments that are too large, or that the real one lacks, and can choose the wrong order."], "caution": "Some of these results are doubtful; see the notes after them.", "structure": {"cell": {"a": 8.915}, "sites": [["Yb", "8c", 0.1458, 0.1458, 0.1458], ["Os", "12e", 0.3633, 0.5, 0], ["O", "2a", 0, 0, 0], ["O", "12d", 0.3189, 0, 0], ["O", "24f", 0.0154, 0.3404, 0.2823]], "relaxed_in": "r²SCAN", "starting_structure": "a guess, made by putting other elements into another crystal's structure, and relaxing or resizing it with learned potentials"}, "values": {"sites": {"Yb": {"Vzz_1e21_V_per_m2": null}, "Os": {"Vzz_1e21_V_per_m2": 21.5, "asymmetry": 0.81, "Vzz_axis": "along ⟨100⟩", "isotope": "189Os", "quadrupole_coupling_size_MHz": 446, "highest_NQR_line_MHz": 247}, "O1": {"Vzz_1e21_V_per_m2": 0.0}, "O2": {"Vzz_1e21_V_per_m2": -9.3, "asymmetry": 0.04, "isotope": "17O", "quadrupole_coupling_size_MHz": 5.76, "highest_NQR_line_MHz": 1.73}, "O3": {"Vzz_1e21_V_per_m2": 7.5, "asymmetry": 0.82, "isotope": "17O", "quadrupole_coupling_size_MHz": 4.64, "highest_NQR_line_MHz": 1.26}}}, "ground_state": {"method": "r²SCAN", "program": "dft", "energy_above_hull_meV_per_atom": 27, "magnetic_order": "antiferromagnetic"}, "notes_on_the_results": {"notes": ["In 10²¹ V/m², Vzz comes out as −1.97 (asymmetry 0.00) at Yb. That isn't given as a value, since the f shell may be partly filled, and this calculation can't be relied on for which of its orbitals are filled.", "By Löwdin's projections in the DFT code, Os's d orbitals hold 5.89 electrons, and dxy + dx²−y² − (dxz + dyz)/2 − dz² is +0.36, with z along the axis of Vzz. These counts move charge from anions to cations, so they compare only between sites with like neighbours, and to about 0.03 electron. A positive imbalance makes Vzz more positive, but uneven p orbitals, which aren't counted, often outweigh it.", "At O2 and O3, a coarser mesh of k-points may change the gradient by up to a quarter, or by 0.04 × 10²¹ V/m² where it is small.", "Where the asymmetry is near 1, Vzz's sign and axis say little.", "The remaining notes are on the crystal's structure and ground state.", "The ground state's Fermi level lies less than 0.1 eV below a gap of about 0.5 eV, with 6 holes between them for every 58 atoms.", "With an open 4f shell on Yb, the crystal may really have a gap: in our tests r²SCAN left none in NaYbS₂, to which HSE06 gave 2.2 eV."]}, "run_times": {"this_property": ["r²SCAN single point with electric field gradients (58 atoms, 128 k-points, spin-polarised): 3.6 min on 16 vCPUs (Intel Xeon).", "r²SCAN single point with electric field gradients on a coarser k-mesh as a check (58 atoms, 5×5×5 k-mesh, spin-polarised): 85 s on 16 vCPUs (Intel Xeon).", "r²SCAN single point (58 atoms, 128 k-points, spin-polarised): 6.2 min on 16 vCPUs (Intel Xeon).", "Together these used 3.0 vCPU-hours."]}}